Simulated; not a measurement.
{"formula": "CsNpF5", "space_group": "C2/c", "property": "magnetic ordering temperature, exchange couplings and magnons", "method": {"name": "r²SCAN+U (U = 1 eV on Np) fit to collinear orders' energies, with a classical Monte Carlo", "program": "The DFT code and UppASD 6.0.2", "known_error": "Our tests had too few crystals with such spins to give its error."}, "notes": ["These values belong to the calculated collinear order, which may well not be the real one, and another order would have others.", "The couplings are from the energies of collinear orders, with the relaxed crystal held. 15 runs were made, in cells of up to 28 atoms. The k-meshes have 12 to 30 points.", "The Curie–Weiss temperature is much rougher than an ordering temperature, and can have the wrong sign where couplings compete.", "With the same couplings, quantum spins S would have mean-field and Curie–Weiss temperatures (S + 1)/S times as large as these classical ones.", "With a U the couplings and magnons may still be too strong. Classical spins order too low, which can hide that in the temperature.", "The remaining notes are on the crystal's structure and ground state.", "The ground state's moments on neptunium are the spins alone, without the orbital moments that spin–orbit coupling brings. The real moments on neptunium, and their order, may be quite different, or they may vanish.", "With spin–orbit coupling a gap in r²SCAN+U is usually too narrow, so it needn't be nearer the real one than the gap without.", "r²SCAN+U can choose the wrong magnetic order, or give one to a crystal that really has none."], "caution": "Some of these results are doubtful; see the notes after them.", "values": {"neel_temperature_K": null}, "structure": {"cell": {"a": 11.09, "b": 8.295, "c": 9.112, "beta": 114.23}, "sites": [["Cs", "4e", 0, 0.4845, 0.25], ["Np", "4a", 0, 0, 0], ["F", "4e", 0, 0.0245, 0.25], ["F", "8f", 0.0018, 0.2582, 0.9858], ["F", "8f", 0.2089, 0.0028, 0.6044]], "relaxed_in": "r²SCAN+U (U = 1 eV on Np)", "starting_structure": "a calculated one from the Alexandria database"}, "ground_state": {"method": "r²SCAN+U", "program": "dft", "energy_above_hull_meV_per_atom": 71, "magnetic_order": "antiferromagnetic"}, "notes_on_the_results": {"notes": ["Because of the f moments of Np, none of the figures below is given as a value.", "They are fitted to E = −Σ J e·e over pairs of unit vectors, so a positive J favours parallel spins. There are 6 couplings, out to 9.1 Å, which take in those of longer bonds. Of the couplings, 3 are too small to tell from none, and taken as none. The fit misses the energies by 0.00 meV per spin, where those energies span 1.2 meV per spin. The spins are Np 3.0 μB, by the orders' net moments. Spin–orbit coupling is left out, and the functional describes the f moments of Np badly, so what follows may be far from the truth.", "The chief couplings in meV, each with the first atom's number of such neighbours and how their spins lie: Np–Np −0.59 (2 at 4.56 Å, opposed), 0.00 (2 at 8.30 Å, parallel), 0.00 (2 at 9.11 Å, parallel).", "All of one atom's couplings add up to: Np +1.17 meV. In such a sum each counts as positive where it favours this order. In the model, parallel spins lie 1.2 meV per spin above this order, with the structure held.", "In the model this order is stable against every small turn, so no spiral, canting or other order lies lower.", "In a classical Monte Carlo (UppASD) it orders at 0.30 K, against 4.5 K in mean field. Its couplings of over a twentieth of the strongest join the spins only into chains. The Monte Carlo's figure then rests on what little holds the order together, and on the shape of the sample that was simulated, so it isn't given as a value. Whether and where the real crystal orders would also depend on quantum fluctuations and on the anisotropy, which is left out. The Curie–Weiss temperature is −4.6 K for these classical spins.", "Magnons, by UppASD's linear spin-wave theory without anisotropy: their band is 0.78 meV wide, and long waves travel at 0.53 km/s in the fastest direction. The long waves' speed in the slowest direction couldn't be settled.", "The remaining notes are on the crystal's structure and ground state.", "The crystal lies 71 meV per atom above another structure of this formula, one built by analogy with a form of CsThF₅, in space group C2/c too but with its atoms arranged differently."]}, "run_times": {"this_property": ["r²SCAN+U single point, 14 runs (spin-polarised): from 13 s (14 atoms, 30 k-points) to 74 s (28 atoms, 15 k-points) on 16 vCPUs, summing to 9.3 min.", "r²SCAN+U single point (14 atoms, 30 k-points, spin-polarised): 34 s on 4 vCPUs (Intel Xeon).", "UppASD, classical Heisenberg Monte Carlo temperature scan with the model's ground state and spin waves (2 spins and 6 couplings per cell, supercells of some thousands of spins): 15 s on 16 vCPUs (Intel Xeon).", "Together these used 2.6 vCPU-hours."]}}